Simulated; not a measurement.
{"formula": "Pb3Br5Cl", "space_group": "C2/m", "property": "relaxed structure and formation energy", "method": {"name": "r²SCAN+rVV10", "program": "dft"}, "notes": ["A learned potential took the relaxation's first steps, and DFT finished it. No distortion of lower symmetry was looked for, except any that an order of spins or orbitals brings, so the crystal may be unstable against one.", "The values with spin–orbit coupling rest on a further run, with no atom moved. All the others leave it out. In our tests on four compounds of Pb, formation energies lay 0.12 eV per atom below measured enthalpies on average without the coupling, and 0.03 below with it.", "The hull is built from a list of measured and predicted phases of these elements, in the same method. Most of those were relaxed by a learned potential and then loosely by DFT, which in a few left the potential's cell as it was.", "Without spin–orbit coupling, which lowers free atoms of Tl, Pb, Bi and Po, the cohesive energy is too high.", "A label such as Pb1 counts that element's sites, in the structure's order.", "The formation energy is relative to fcc Pb, solid Br₂ and Cl₂ molecules.", "Our list of phases has no other structure of this formula, so none was compared.", "Without spin–orbit coupling, the gap in r²SCAN+rVV10 of a halide of Tl or Pb is typically about 10% too narrow.", "With spin–orbit coupling a gap in r²SCAN+rVV10 is usually too narrow, so it needn't be nearer the real one than the gap without."], "values": {"formation_energy_eV_per_atom": -1.06, "energy_above_hull_meV_per_atom": 69, "cohesive_energy_eV_per_atom": 3.06, "band_gap_eV": 2.93, "gap_is_direct": false, "least_direct_gap_eV": 3.11, "density_g_per_cm3": 5.33, "volume_Å3_per_atom": 36.57, "magnetic_order": "none", "formation_energy_with_spin_orbit_eV_per_atom": -0.963, "band_gap_with_spin_orbit_eV": 2.27, "least_direct_gap_with_spin_orbit_eV": 2.42, "dimensions_of_bonding": 3, "is_polar": false, "nearest_neighbours_Å": {"Pb–Cl": 2.86, "Pb–Br": 2.98}, "neighbours": {"Pb1 and Pb2": "2 Cl at 2.86 to 2.87 Å and 4 Br at 2.99 to 3.03 Å [PbCl₂Br₄ octahedron, angles 81 to 99°]", "Pb3": "1 Cl at 2.94 Å and 5 Br (1 at 2.99, 3 at 3.01 and 1 at 3.06 Å) [PbClBr₅ octahedron, angles 78 to 115°]", "Pb4": "6 Br at 2.98 to 3.04 Å [PbBr₆ octahedron, angles 81 to 98°]", "Br1, Br2 and Br3": "3 Pb at 2.98 to 3.06 Å", "Br4": "3 Pb (1 at 3.01, 1 at 3.03 and 1 at 3.04 Å)", "Cl": "3 Pb (1 at 2.86, 1 at 2.87 and 1 at 2.94 Å)"}, "lowest_mixture_of_other_formulas": [{"formula": "PbBr2", "space_group": "Pnma", "share_of_atoms": 0.667, "formation_energy_eV_per_atom": -1.055, "structure_is_from": "the Materials Project"}, {"formula": "PbBrCl", "space_group": "Pnma", "share_of_atoms": 0.333, "formation_energy_eV_per_atom": -1.278, "structure_is_from": "the Materials Project"}], "energy_above_that_mixture_meV_per_atom": 69}, "structure": {"cell": {"a": 13.225, "b": 9.968, "c": 10.745, "beta": 111.66}, "sites": [["Pb", "2a", 0, 0, 0], ["Pb", "2c", 0, 0, 0.5], ["Pb", "4i", 0.3174, 0, 0.3523], ["Pb", "4i", 0.3356, 0, 0.8352], ["Br", "4g", 0, 0.2999, 0], ["Br", "4i", 0.2402, 0, 0.0517], ["Br", "4i", 0.4576, 0, 0.6511], ["Br", "8j", 0.1792, 0.1978, 0.6449], ["Cl", "4i", 0.0813, 0, 0.2876]], "relaxed_in": "r²SCAN+rVV10", "before_relaxation": {"source": "a calculated one from the Alexandria database", "space_group": "C2/m", "cell": {"a": 13.521, "b": 10.155, "c": 10.925, "beta": 112.45}, "sites": [["Pb", "2a", 0, 0, 0], ["Pb", "2c", 0, 0, 0.5], ["Pb", "4i", 0.321, 0, 0.3412], ["Pb", "4i", 0.3359, 0, 0.833], ["Br", "4g", 0, 0.2998, 0], ["Br", "4i", 0.2356, 0, 0.0414], ["Br", "4i", 0.4484, 0, 0.6422], ["Br", "8j", 0.1731, 0.1984, 0.6562], ["Cl", "4i", 0.0899, 0, 0.2923]]}}, "notes_on_the_results": {"notes": ["Through their 4 Br and 2 Cl, Pb1 and Pb2 each share edges with 2 Pb, and corners with 8 Pb (Pb–Br/Cl–Pb 119 to 139°). Through its 5 Br and 1 Cl, Pb3 shares edges with 2 Pb, and corners with 8 Pb (Pb–Cl/Br–Pb 115 to 143°). Through its 6 Br, Pb4 shares edges with 2 Pb, and corners with 8 Pb (Pb–Br–Pb 115 to 143°).", "No moments survive from a start with parallel spins.", "The band gap is indirect, from a point near k = (0.49, 0.01, 0.22) to Γ. The least direct gap lies at Γ. Here k is in the reciprocal axes of the conventional cell."], "on_the_method": {"known_error": "On compounds with a large volume per atom in our tests, it missed measured formation enthalpies by 0.06 eV per atom and volumes by 1.7% on average. Its competing phases and elements may have used any of our builds. Put on one zero, their energies agreed within 0.13 meV per atom in nine of ten, but about one magnetic run in fifty ended in another state."}}, "run_times": {"relaxation_and_ground_state": ["The learned potential PET-MAD, first guess at the structure, which DFT may not use (18 atoms): 15 s on 4 vCPUs (AMD EPYC).", "r²SCAN+rVV10 single point (18 atoms, 18 k-points, spin-polarised): 13 s on 16 vCPUs (Intel Xeon).", "r²SCAN+rVV10 single point (18 atoms, 12 k-points): 17 s on 4 vCPUs (Intel Xeon).", "r²SCAN+rVV10 relaxation, 2 runs (18 atoms): 15 s (64 k-points, 2 steps) and 23 s (18 k-points, 7 steps) on 16 vCPUs (Intel Xeon).", "r²SCAN+rVV10 single point with band energies, 3 runs (18 atoms, 18 k-points): from 11 s (bands at 17 k-points) to 22 s (bands at 52 k-points) on 16 vCPUs, summing to 46 s.", "r²SCAN+rVV10+SOC single point with band energies, 2 runs (18 atoms, 12 k-points): 27 s (bands at 11 k-points) and 43 s (with a search for the band edges over many further k-points) on 16 vCPUs (Intel Xeon).", "Together these used 47 vCPU-minutes."]}}